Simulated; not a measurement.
{"formula": "Pd9SnBi2", "space_group": "P4/mmm", "property": "relaxed structure and formation energy", "method": {"name": "r²SCAN", "program": "dft", "known_error": "On alloys and other crystals with few anions or none in our tests, it missed measured formation enthalpies by 0.05 eV per atom and volumes by 1.5% on average. Its competing phases and elements may have used any of our builds. Put on one zero, their energies agreed within 0.13 meV per atom in nine of ten, but about one magnetic run in fifty ended in another state."}, "notes": ["A learned potential took the relaxation's first steps, and DFT finished it. No distortion of lower symmetry was looked for, except any that an order of spins or orbitals brings, so the crystal may be unstable against one.", "The hull is built from a list of measured and predicted phases of these elements, in the same method. Most of those were relaxed by a learned potential and then loosely by DFT, which in a few left the potential's cell as it was.", "In our tests the cohesive energies of 22 transition metals missed by 0.4 eV per atom on average, and a compound carries its elements' errors in proportion.", "Without spin–orbit coupling, which lowers free atoms of Tl, Pb, Bi and Po, the cohesive energy is too high.", "The states at the Fermi level are averaged over about 0.1 eV.", "A label such as Pd1 counts that element's sites, in the structure's order.", "The formation energy is relative to fcc Pd (ferromagnetic in r²SCAN, unlike the real metal; the moments lower that metal by about 10 meV per Pd atom), grey Sn and rhombohedral Bi.", "Our list of phases has no other structure of this formula, so none was compared.", "r²SCAN puts grey tin, the reference for Sn, about 0.1 eV per atom too far below white tin, the metal (against the real difference in Mehl et al., arXiv:2010.07168). So a metal's formation energy can be about 0.1 eV too high for each Sn atom, as our fit to measured intermetallics also finds, with a wide scatter. That changes its energy above the hull only where elemental Sn is a competing phase."], "structure": {"cell": {"a": 4.074, "c": 12.178}, "sites": [["Pd", "1a", 0, 0, 0], ["Pd", "2e", 0, 0.5, 0.5], ["Pd", "2g", 0, 0, 0.331], ["Pd", "4i", 0, 0.5, 0.1591], ["Sn", "1c", 0.5, 0.5, 0], ["Bi", "2h", 0.5, 0.5, 0.3297]], "relaxed_in": "r²SCAN", "before_relaxation": {"source": "a calculated one from the Alexandria database", "space_group": "P4/mmm", "cell": {"a": 4.113, "c": 12.275}, "sites": [["Pd", "1a", 0, 0, 0], ["Pd", "2e", 0, 0.5, 0.5], ["Pd", "2g", 0, 0, 0.3307], ["Pd", "4i", 0, 0.5, 0.1591], ["Sn", "1c", 0.5, 0.5, 0], ["Bi", "2h", 0.5, 0.5, 0.3295]]}}, "values": {"formation_energy_eV_per_atom": -0.309, "energy_above_hull_meV_per_atom": 17, "cohesive_energy_eV_per_atom": 4.04, "band_gap_eV": 0.0, "states_at_fermi_level_per_eV_per_atom": 0.56, "unenhanced_sommerfeld_coefficient_mJ_per_K2_per_mol_of_atoms": 1.32, "density_g_per_cm3": 12.28, "volume_Å3_per_atom": 16.85, "magnetic_order": "none", "formation_energy_with_spin_orbit_eV_per_atom": -0.273, "band_gap_with_spin_orbit_eV": 0.0, "states_at_fermi_level_with_spin_orbit_per_eV_per_atom": 0.53, "dimensions_of_bonding": 3, "is_polar": false, "nearest_neighbours_Å": {"Pd–Pd": 2.81, "Pd–Sn": 2.81, "Pd–Bi": 2.88}, "neighbours": {"Pd1": "8 Pd at 2.81 Å and 4 Sn at 2.88 Å [cuboctahedron]", "Pd2": "8 Pd (4 at 2.88 and 4 at 2.90 Å) and 4 Bi at 2.91 Å [cuboctahedron]", "Pd3": "4 Bi at 2.88 Å and 8 Pd (4 at 2.90 and 4 at 2.92 Å) [cuboctahedron]", "Pd4": "8 Pd (2 at 2.81, 4 at 2.88 and 2 at 2.92 Å), 2 Sn at 2.81 Å and 2 Bi at 2.91 Å [cuboctahedron]", "Sn": "12 Pd (8 at 2.81 and 4 at 2.88 Å) [cuboctahedron]", "Bi": "12 Pd (4 at 2.88 and 8 at 2.91 Å) [cuboctahedron]"}, "lowest_mixture_of_other_formulas": [{"formula": "Pd3Bi", "space_group": "Pmma", "share_of_atoms": 0.583, "formation_energy_eV_per_atom": -0.239, "structure_is_from": "the Materials Project"}, {"formula": "Pd15Sn4Bi", "space_group": "P4/mmm", "share_of_atoms": 0.417, "formation_energy_eV_per_atom": -0.448, "structure_is_from": "Alexandria"}], "energy_above_that_mixture_meV_per_atom": 17}, "notes_on_the_results": {"notes": ["The values with spin–orbit coupling rest on a further run, with no atom moved. All the others leave it out. In our tests on four compounds of Pb, formation energies lay 0.12 eV per atom below measured enthalpies on average without the coupling, and 0.03 below with it. The coupling's change in the states at the Fermi level is only rough, above all near a band's edge, since its tetrahedra aren't corrected for the bands' curvature.", "The relaxed crystal is itself among the listed phases, one from Alexandria.", "No lower state came from starting with parallel spins."]}, "run_times": {"relaxation_and_ground_state": ["The learned potential PET-MAD, first guess at the structure, which DFT may not use (12 atoms): 11 s on 4 vCPUs (Intel Xeon).", "r²SCAN single point, 5 runs (12 atoms): from 9 s (144 k-points, light settings) to 17 s (432 k-points) on 4 vCPUs (AMD EPYC), summing to 68 s.", "r²SCAN relaxation (12 atoms, 243 k-points, 5 steps): 9 s on 16 vCPUs (AMD EPYC).", "r²SCAN single point with band energies (12 atoms, 256 k-points, bands at 130 k-points): 16 s on 16 vCPUs (AMD EPYC).", "r²SCAN single point with density of states (12 atoms, 147 k-points, 1,176-point k-mesh for the density of states): 13 s on 16 vCPUs (AMD EPYC).", "r²SCAN+SOC single point with density of states (12 atoms, 147 k-points, 1,176-point k-mesh for the density of states): 44 s on 16 vCPUs (AMD EPYC).", "Together these used 27 vCPU-minutes."]}}